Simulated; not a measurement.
{"formula": "Ba3Ga2Pb2", "space_group": "Immm", "property": "relaxed structure and formation energy", "method": {"name": "r²SCAN", "program": "our DFT code", "known_error": "On alloys and other crystals with few anions or none in our tests, it missed measured formation enthalpies by 0.05 eV per atom and volumes by 1.5% on average. Its competing phases and elements may have used any of our builds. Put on one zero, their energies agreed within 0.13 meV per atom in nine of ten, but about one magnetic run in fifty ended in another state."}, "notes": ["A learned potential took the relaxation's first steps, and DFT finished it. No distortion of lower symmetry was looked for, except any that an order of spins or orbitals brings, so the crystal may be unstable against one.", "The values with spin–orbit coupling rest on a further run, with no atom moved. All the others leave it out. In our tests on six compounds, our DFT code and VASP differed by 0.01 eV per atom on average in the coupling's effect on the formation energy.", "The hull is built from a list of measured and predicted phases of these elements, in the same method. Most of those were relaxed by a learned potential and then loosely by DFT, which in a few left the potential's cell as it was.", "Without spin–orbit coupling, which lowers free atoms of Tl, Pb, Bi and Po, the cohesive energy is too high.", "The states at the Fermi level are averaged over about 0.1 eV.", "A label such as Ba1 counts that element's sites, in the structure's order.", "The formation energy is relative to bcc Ba, α-Ga and fcc Pb.", "Our list of phases has no other structure of this formula, so none was compared."], "values": {"formation_energy_eV_per_atom": -0.689, "energy_above_hull_meV_per_atom": 11, "cohesive_energy_eV_per_atom": 3.18, "band_gap_eV": 0.0, "states_at_fermi_level_per_eV_per_atom": 0.32, "unenhanced_sommerfeld_coefficient_mJ_per_K2_per_mol_of_atoms": 0.76, "density_g_per_cm3": 6.34, "volume_Å3_per_atom": 36.15, "magnetic_order": "none", "formation_energy_with_spin_orbit_eV_per_atom": -0.703, "band_gap_with_spin_orbit_eV": 0.0, "states_at_fermi_level_with_spin_orbit_per_eV_per_atom": 0.33, "dimensions_of_bonding": 3, "is_polar": false, "nearest_neighbours_Å": {"Ga–Ga": 2.43, "Ga–Pb": 2.84, "Ba–Ga": 3.6}, "neighbours": {"Ba1": "8 Ga at 3.72 Å, 4 Pb at 3.86 Å and 4 Ba at 4.36 Å", "Ba2": "2 Ga at 3.60 Å, 5 Pb (4 at 3.62 and 1 at 3.79 Å) and 8 Ba (2 at 4.36, 4 at 4.58 and 2 at 4.68 Å)", "Ga": "1 Ga at 2.43 Å, 2 Pb at 2.84 Å and 6 Ba (2 at 3.60 and 4 at 3.72 Å)", "Pb": "2 Ga at 2.84 Å (111° apart) and 7 Ba (4 at 3.62, 1 at 3.79 and 2 at 3.86 Å)"}, "lowest_mixture_of_other_formulas": [{"formula": "BaPb", "space_group": "Cmcm", "share_of_atoms": 0.571, "formation_energy_eV_per_atom": -0.792, "structure_is_from": "the Materials Project"}, {"formula": "BaGa2", "space_group": "P6/mmm", "share_of_atoms": 0.429, "formation_energy_eV_per_atom": -0.577, "structure_is_from": "the Materials Project"}], "energy_above_that_mixture_meV_per_atom": 11}, "structure": {"cell": {"a": 4.681, "b": 5.247, "c": 20.607}, "sites": [["Ba", "2a", 0, 0, 0], ["Ba", "4j", 0.5, 0, 0.1788], ["Ga", "4i", 0, 0, 0.441], ["Pb", "4j", 0.5, 0, 0.3629]], "relaxed_in": "r²SCAN", "before_relaxation": {"source": "a calculated one from the Open Quantum Materials Database", "space_group": "Immm", "cell": {"a": 4.721, "b": 5.248, "c": 20.808}, "sites": [["Ba", "2a", 0, 0, 0], ["Ba", "4j", 0.5, 0, 0.1794], ["Ga", "4i", 0, 0, 0.4405], ["Pb", "4j", 0.5, 0, 0.3619]]}}, "notes_on_the_results": {"notes": ["The relaxed crystal is itself among the listed phases, one from OQMD.", "No moments survive from a start with parallel spins."]}, "run_times": {"relaxation_and_ground_state": ["The learned potential PET-MAD, first guess at the structure, which DFT may not use (7 atoms): 14 s on 4 vCPUs (AMD EPYC).", "Our DFT code, r²SCAN single point, 3 runs (7 atoms): from 9 s (128 k-points, light settings) to 15 s (128 k-points, spin-polarised, light settings) on 4 vCPUs (Intel Xeon), summing to 38 s.", "Our DFT code, r²SCAN relaxation, 2 runs (7 atoms): 9 s (160 k-points, 6 steps) and 12 s (392 k-points, 4 steps) on 16 vCPUs (Intel Xeon).", "Our DFT code, r²SCAN single point with band energies (7 atoms, 240 k-points, bands at 157 k-points): 10 s on 16 vCPUs (Intel Xeon).", "Our DFT code, r²SCAN single point with density of states (7 atoms, 72 k-points, 576-point k-mesh for the density of states): 26 s on 4 vCPUs (Intel Xeon).", "Our DFT code, r²SCAN+SOC single point with density of states (7 atoms, 72 k-points, 576-point k-mesh for the density of states): 10 s on 16 vCPUs (AMD EPYC).", "Together these used 16 vCPU-minutes."]}}